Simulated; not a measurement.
{"formula": "La3PtAu2", "space_group": "Immm", "property": "Bader charges", "method": {"name": "r²SCAN, with Bader's analysis of the density", "program": "our DFT code", "known_error": "In our tests on over 100 crystals, our DFT code's and VASP's mean charges of an element differed by 0.01 e in the median, and by about 0.3 e at most, in perchlorates, where our DFT code's match a calculation with all the electrons."}, "notes": ["A Bader charge is not an oxidation state: in a salt it's usually smaller, and in an alloy it also counts how the atoms share the space.", "Our own script averages the atoms' charges, and gives any maximum of the density on a bond between two like atoms of a non-metal or metalloid to those atoms.", "Electrons between the atoms, as in an electride, count as an atom's unless the density has a maximum there.", "The values leave out spin–orbit coupling."], "structure": {"cell": {"a": 4.253, "b": 6.125, "c": 13.405}, "sites": [["La", "2a", 0, 0, 0], ["La", "4i", 0, 0, 0.3464], ["Pt", "2d", 0.5, 0, 0.5], ["Au", "4j", 0.5, 0, 0.1716]], "relaxed_in": "r²SCAN", "starting_structure": "a calculated one from the Alexandria database"}, "values": {"mean_charges_e": {"La": 1.56, "Pt": -1.77, "Au": -1.45}, "mean_basin_volumes_Å3": {"La": 23.1, "Pt": 34.4, "Au": 35.5}}, "ground_state": {"method": "r²SCAN", "program": "our DFT code", "energy_above_hull_meV_per_atom": 67, "magnetic_order": "none"}, "run_times": {"this_property": ["Our DFT code, r²SCAN single point with Bader charges (6 atoms, 480 k-points): 41 s on 4 vCPUs (Intel Xeon)."]}}